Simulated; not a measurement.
{"formula": "AgIO3", "space_group": "Pbca", "property": "band gap", "method": {"name": "HSE06, without phonons or spin–orbit coupling, but for the values that name the coupling", "program": "dft", "known_error": "In our tests on 80 compounds of Cu or Ag, HSE06 missed the measured gap by 0.35 eV on average, and was usually too narrow."}, "notes": ["HSE06's band edges were sought on its k-mesh, at points where the ground state's bands lie at or near their edges, and where its own levels pointed to a narrower gap. So a place that symmetry doesn't fix is usually taken from those bands, and is only rough.", "The change that spin–orbit coupling makes to the gap is from HSE06 made self-consistent with it.", "Coordinates of k are in the reciprocal axes of the conventional cell."], "values": {"band_gap_eV": 3.83, "gap_type": "indirect", "valence_top_at": "near k = (0, 0.33, 0)", "conduction_bottom_at": "Γ", "least_direct_gap_eV": 3.9, "least_direct_gap_at": "Γ", "band_gap_with_spin_orbit_eV": 3.78, "least_direct_gap_with_spin_orbit_eV": 3.85}, "measured": ["Measured on AgIO3 (Pca21): band gap 3.4 eV (approximate value)."], "structure": {"cell": {"a": 5.367, "b": 7.411, "c": 15.127}, "sites": [["Ag", "8c", 0.2398, 0.1542, 0.2109], ["I", "8c", 0.2243, 0.5969, 0.9189], ["O", "8c", 0.0134, 0.7099, 0.4137], ["O", "8c", 0.0164, 0.5777, 0.0878], ["O", "8c", 0.1718, 0.0968, 0.8037]], "relaxed_in": "r²SCAN+rVV10", "starting_structure": "a measured one from the Crystallography Open Database"}, "ground_state": {"method": "r²SCAN+rVV10", "program": "dft", "energy_above_hull_meV_per_atom": 0, "band_gap_eV": 2.68, "band_gap_with_spin_orbit_eV": 2.62, "magnetic_order": "none"}, "notes_on_the_results": {"notes": ["At their nearest, the two edges' k-points lie 0.28 Å⁻¹ apart.", "The remaining notes are on the crystal's structure and ground state.", "Its volume ends 6% smaller than in the measured structure from which it began. The calculation leaves out thermal and zero-point expansion.", "The crystal's relaxation began in space group Pca2_1 with 40 atoms in the primitive cell, and ended within 0.03 Å of the higher symmetry of space group Pbca."]}, "run_times": {"this_property": ["HSE06 single point with band energies (40 atoms, 18 k-points, bands at 7 k-points): 60 s on 32 vCPUs (AMD EPYC).", "HSE06 single point with band energies (40 atoms, 8 k-points, bands at 2 k-points): 57 s on 16 vCPUs (AMD EPYC).", "HSE06+SOC single point with band energies (40 atoms, 8 k-points, bands at 2 k-points): 6.5 min on 32 vCPUs (AMD EPYC).", "Together these used 4.2 vCPU-hours."]}}